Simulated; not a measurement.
{"formula": "KSrP", "space_group": "Pnma", "property": "Bader charges", "method": {"name": "r²SCAN+rVV10, with Bader's analysis of the density", "program": "our DFT code", "known_error": "In our tests on over 100 crystals, our DFT code's and VASP's mean charges of an element differed by 0.01 e in the median, and by about 0.3 e at most, in perchlorates, where our DFT code's match a calculation with all the electrons."}, "notes": ["A Bader charge is not an oxidation state: in a salt it's usually smaller, and in an alloy it also counts how the atoms share the space.", "Our own script averages the atoms' charges, and gives any maximum of the density on a bond between two like atoms of a non-metal or metalloid to those atoms.", "The remaining notes are on the crystal's structure and ground state.", "The gap in r²SCAN+rVV10 is typically 20 to 30% too narrow, by our tests."], "values": {"mean_charges_e": {"K": 0.72, "Sr": 1.36, "P": -2.08}, "mean_basin_volumes_Å3": {"K": 23.3, "Sr": 22.1, "P": 48.7}}, "structure": {"cell": {"a": 8.366, "b": 5.084, "c": 8.844}, "sites": [["K", "4c", 0.0144, 0.25, 0.1736], ["Sr", "4c", 0.1537, 0.25, 0.5862], ["P", "4c", 0.2887, 0.25, 0.9038]], "relaxed_in": "r²SCAN+rVV10", "starting_structure": "a calculated one from the Open Quantum Materials Database"}, "ground_state": {"method": "r²SCAN+rVV10", "program": "our DFT code", "energy_above_hull_meV_per_atom": 0, "magnetic_order": "none"}, "run_times": {"this_property": ["Our DFT code, r²SCAN+rVV10 single point with Bader charges (12 atoms, 108 k-points): 38 s on 4 vCPUs (Intel Xeon)."]}}